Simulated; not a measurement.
{"title": "A matched pair for the selective deposition of Mo: Mo(NtBu)₂(NMe₂)₂, with no inhibitor, on oxidised TiN and on SiO₂", "precursor": "Mo(NtBu)₂(NMe₂)₂ [bis(tert-butylimido)bis(dimethylamido)molybdenum]", "co-reactant": "H₂ [hydrogen]", "series": ["Selective deposition: Mo(NtBu)₂(NMe₂)₂ [bis(tert-butylimido)bis(dimethylamido)molybdenum], with no inhibitor, on two surfaces. The first is each member in turn, and the second is amorphous SiO₂ with 4.1 OH per nm²", "Selective deposition: each precursor, with no inhibitor, on two surfaces. The first is TiN(111), with a full layer of O in the places of the next N, and H on one O in three, and the second is amorphous SiO₂ with 4.1 OH per nm²"], "method": "Plane-wave PAW DFT, on periodic slabs. Learned potentials quenched any glass and proposed the poses and paths, and r²SCAN+rVV10 refined the lowest, so it gives the structures, bond lengths and charges. The other functionals' energies are single points on those structures, with hybrids only where the slab has a gap. A lower pose or path may exist, and only a few sorts of first reaction were searched.", "known_errors": "Such calculations failed our test of whether they predict a measured selectivity. A kinetic rule, which we fixed beforehand, turned their energies into a call of growth on one surface, on the other, or with no selectivity. It was right for 22 of 50 published cases (44%), where always saying “no selectivity” is right for 25. Of the 25 selective cases it got 6 and had 3 backwards, and it called 9 of the other 25 selective. Where all the functionals agreed it was right for 19 of 38. On 24 further cases it got 11, as does that same guess. This tests the slabs, the energies and that rule together, and says nothing of any one energy's accuracy. The simpler comparisons of rates that are given here weren't tested themselves, and neither they nor the methods' agreement should be read as a forecast of whether or where a film grows. Each surface is one small, ideal patch, which is taken to stay as it is. A rate is that of the most reactive site that was found, however scarce, so a face with few such sites can seem as reactive as one with many. Steps, grain boundaries, dirt, later reactions, the precursor's decomposition in the gas and the growth of nuclei are left out, so a ratio of first steps' rates isn't a film's selectivity. This method's transition states missed our check against measurements: r²SCAN+rVV10 put 18 of 19, mostly of small molecules on silicon and metals, lower against the gas than experiments do, and was off by 0.38 eV on average (76% of their mean size, or 3.7 decades in a rate at 250 °C), and rev-vdW-DF2 by 0.30 eV (59%). A second check judged r²SCAN+rVV10's mean errors by pass marks that we fixed beforehand. Its measurements are mostly of small molecules, and its desorptions mostly of weakly bound ones, near 200 K. The 55 free-energy barriers to desorption from metals were 22% off, mostly too high, which passes, but is no better than guessing one value for all (rev-vdW-DF2 was 30% off, mostly too low, and misses). Without Au and Ag r²SCAN+rVV10's error is 32%, which would miss. The 31 on bare oxides and graphite were 18% off, which passes (rev-vdW-DF2 was 29% off, and misses). The 20 prefactors of desorption were 1.5 decades off, mostly too high, which only just passes, but is no better than guessing one value for all. The 16 free-energy barriers to a first reaction on metals were 26% off, mostly too low, which misses (rev-vdW-DF2 was 26% off, mostly too low, and misses). The 14 free-energy barriers to a layer's decomposition on metals were 51% off, mostly too high, which misses, and is no better than guessing one value for all (rev-vdW-DF2 was 50% off, and misses). The worst was four times too high, in a perfect layer that left its fragments no free site, and 3 more layers gave no value. The 10 chances that a precursor reacts at a collision were 4.2 decades off, too high in 8, which misses, and is no better than guessing one value for all (rev-vdW-DF2 was 4.0 decades off, too high in 8, and misses). About half of those references are our estimates from the dose that saturates a face, whereas the calculation is for its best site. The 12 chances that H₂ or CH₄ reacts at a collision with a metal were 1.6 decades off, too high in 12, which passes (rev-vdW-DF2 was 1.0 decades off, too high in 10, and passes). The 43 full layers' densities were 27% off, which misses. On metals the outcome was right for 42 of 43 molecules that react on heating, and 18 of 27 that leave whole, which misses. Another 5 of its slowest cases hadn't ended. No rate was checked for a precursor of Mo, Ru or Hf, on a native oxide, or for any precursor on a layer. Our oxidised TiN ends in a closed, ordered layer, in which each O is bonded to three Ti, with no terminal OH or open Ti. In r²SCAN+rVV10 at 250 °C, eight inhibitors reacted 3 to 26 decades more slowly on it than on our amorphous TiO₂, so a real, disordered oxide on TiN may be far more reactive. The SiO₂ slab isn't in its lowest form. The values here count from the slab as it was prepared, unless they say otherwise.", "definitions": "Energies are electronic ones, in eV, with no zero-point term. A binding energy, a top and a reaction energy count from the surface and the molecule apart, and are negative where they lie lower. A reaction's top is its highest saddle, or what stands in for one, and its products may lie higher still. Its barrier is that top above the whole molecule's bound state, as it's given. No barrier was searched between that state and the gas or a path's start, so the desorption barrier is taken as the binding's size. A reaction's values are those of the site where its path was followed, and its product may lie lower at another. A table of the fastest reaction's rates takes each method's own fastest at each temperature. A star marks what is bound to the surface, and ·H a molecule or ligand that has taken up a hydrogen.", "rates": {"about": "Rates are by transition-state theory, from each named method's energies on r²SCAN+rVV10's structures, with a value for each temperature. The spread is the range of the methods' logarithms. rev-vdW-DF2 and optB88-vdW are close kin, so their agreement shows little. Gases are ideal, with their translation, rigid rotation, symmetry number and spin. Calculated vibrations are r²SCAN+rVV10's harmonic ones, of the whole molecule and of the surface's light atoms that it engages. A small imaginary one counts as real, and any under 50 cm⁻¹ is raised to that. Estimated vibrations come from a rule of ours, which turns a gas's rigid motions into soft vibrations and is fitted to calculated ones, so their prefactors are only typical ones. On 919 calculated states, most of them outside that fit, it misses the free energy's thermal part by 12% on average (about 13-fold in a rate at 280 °C), and by far more with bulky ligands, so it's shifted to match a like calculated state where there is one. Where H₂ meets a precursor's fragment, the estimate for a top or an added product is instead the median of the like calculated ones, which misses those by 7% on average. Every site is taken to cover 0.2 nm², to match the calculated one, to ignore its neighbours and to trap each molecule that strikes it while it's empty. Desorption follows from that by detailed balance. “At once” marks a constant over kT/h, about 10¹³ s⁻¹, where this theory fails and no spread is given. A reaction's rate is how fast an unreacted site is converted for good, if that were its only reaction. A product can fall back until its by-product leaves, or until a further step uses it up, which is assumed to take a second. Only the time that a site spends unreacted is counted, so a rate can exceed that step's. A reaction with no barrier, whose product lies below the bound molecule, is taken straight from the gas, with no wait as that molecule, so its rate is an upper limit. The rate includes the wait for a molecule, so it can't exceed the collisions, and methods that all reach that limit may still differ on the barrier. Tunnelling, other conformers and a weakly bound molecule's free gliding are left out, so the spread isn't the whole error. These are single steps on an ideal face, and not rates of growth.", "celsius": [150, 250, 350], "pressures_Pa": {"precursor": 10, "co-reactant": 100}}, "surfaces": {"oxidised TiN": {"is": "TiN(111), with a full layer of O in the places of the next N, and H on one O in three", "note": "The full, ordered layer is an idealised ending.", "work_function_eV": {"r²SCAN+rVV10": 3.53}}, "SiO₂": {"is": "amorphous SiO₂ with 4.1 OH per nm²", "note": "This is one patch of 1.5 nm² of one glass, whose sites differ from each other and from other patches'. It has strained small rings, and hollows about 5 Å deep.", "slab's_band_edges_from_the_vacuum_eV": {"r²SCAN+rVV10": {"highest_filled": -8.15, "lowest_empty": -1.93}, "HSE06-D3(BJ)": {"highest_filled": -9.09, "lowest_empty": -1.75}}}}, "precursor_on_the_clean_surfaces": {"oxidised TiN": {"cell": "1.62 nm², 196 atoms before the gas, 3×3 k-points and 540 eV", "doubts": ["Some of these results are doubtful; see the notes after them."], "whole_molecule": {"held_by": "1 hydrogen bond between its N and the face's H", "shortest_distances_Å": {"its N to the face's H": 1.49}, "its_most_stretched_bond": "Mo–N, by 4%", "bader_charge_of_the_bound_molecule_e": 0.15, "binding_energy_eV": {"r²SCAN+rVV10": -1.41, "rev-vdW-DF2": -1.19, "optB88-vdW": -1.54, "spread": "0.35 eV (25%)"}, "vibrations": "calculated", "desorption": {"log10_prefactor_per_second_at_250_C": 20.4, "log10_rate_constant_per_second": {"r²SCAN+rVV10": [4.2, 7.3, 9.4], "rev-vdW-DF2": [6.8, 9.5, 11.2], "optB88-vdW": [2.6, 6.0, 8.3], "spread": [4.2, 3.5, 2.9]}}}, "fastest_reaction_by_r²SCAN+rVV10_at_250_C": {"equation": "O–H* + Mo(NtBu)₂(NMe₂)₂ → O–Mo(NtBu)₂(NMe₂)* + HNMe₂, with further changes of bonds", "doubts": ["Some of these results are doubtful; see the notes after them."], "sort": "exchange of its NMe₂ with the face's O–H", "reaction_energy_with_the_by_product_in_the_gas_eV": {"r²SCAN+rVV10": -2.03, "rev-vdW-DF2": -1.62, "optB88-vdW": -1.99, "spread": "0.41 eV (20%)"}, "the_same_with_the_product_settled_to_a_lower_form_which_the_rates_do_not_use_eV": {"r²SCAN+rVV10": -2.5, "rev-vdW-DF2": -2.23, "optB88-vdW": -2.57, "spread": "0.34 eV (14%)"}, "desorption_barrier_of_the_by_product_eV": {"r²SCAN+rVV10": 0.63, "rev-vdW-DF2": 0.68, "optB88-vdW": 0.77, "spread": "0.14 eV (22%)"}, "vibrations": "calculated", "notes_on_the_results": {"doubts": ["No barrier was found on the path to its product, so its rate is an upper limit.", "Bonds other than its own changed too, and the energies include that."]}}, "log10_rate_of_the_fastest_reaction_per_site_per_second": {"r²SCAN+rVV10": [4.2, 4.1, 4.1], "rev-vdW-DF2": [4.2, 4.1, 4.1], "optB88-vdW": [4.2, 4.1, 4.1], "spread": [0.0, 0.0, 0.0]}, "other_reactions": [{"equation": "O–H* + Mo(NtBu)₂(NMe₂)₂ → O–Mo(NtBu)(NHtBu)(NMe₂)₂*", "notes_on_the_results": {"doubts": ["No path was found."]}}], "notes_on_the_results": {"doubts": ["No result was reached for addition of the face's O–H to its tert-butylimido ligand, which might be fast."]}}, "SiO₂": {"cell": "1.45 nm², 101 atoms before the gas, 1×1 k-points and 540 eV", "whole_molecule": {"held_by": "2 hydrogen bonds between its N and the face's H", "shortest_distances_Å": {"its N to the face's H": 1.77}, "bader_charge_of_the_bound_molecule_e": 0.15, "binding_energy_eV": {"r²SCAN+rVV10": -1.36, "rev-vdW-DF2": -1.24, "optB88-vdW": -1.6, "HSE06-D3(BJ)": -1.43, "ωB97M-V": -1.3, "spread": "0.36 eV (26%)"}, "vibrations": "calculated", "desorption": {"log10_prefactor_per_second_at_250_C": 21.2, "log10_rate_constant_per_second": {"r²SCAN+rVV10": [6.0, 8.9, 10.9], "rev-vdW-DF2": [7.5, 10.1, 11.9], "optB88-vdW": [3.1, 6.6, 8.9], "HSE06-D3(BJ)": [5.2, 8.3, 10.3], "ωB97M-V": [6.7, 9.5, 11.4], "spread": [4.4, 3.5, 3.0]}}}, "fastest_reaction_by_r²SCAN+rVV10_at_250_C": {"equation": "O–H* + Mo(NtBu)₂(NMe₂)₂ → O–Mo(NtBu)₂(NMe₂)* + HNMe₂", "doubts": ["Some of these results are doubtful; see the notes after them."], "sort": "exchange of its NMe₂ with the face's O–H", "reaction_energy_with_the_by_product_in_the_gas_eV": {"r²SCAN+rVV10": -1.48, "rev-vdW-DF2": -1.34, "optB88-vdW": -1.65, "HSE06-D3(BJ)": -1.62, "ωB97M-V": -1.53, "spread": "0.31 eV (21%)"}, "desorption_barrier_of_the_by_product_eV": {"r²SCAN+rVV10": 0.76, "optB88-vdW": 0.73, "HSE06-D3(BJ)": 0.6, "ωB97M-V": 0.75}, "vibrations": "calculated", "notes_on_the_results": {"doubts": ["No barrier was found on the path to its product, so its rate is an upper limit."]}}, "log10_rate_of_the_fastest_reaction_per_site_per_second": {"r²SCAN+rVV10": [4.2, 4.1, 4.1], "rev-vdW-DF2": [4.2, 4.1, 4.1], "optB88-vdW": [4.2, 4.1, 4.1], "HSE06-D3(BJ)": [4.2, 4.1, 4.1], "ωB97M-V": [4.2, 4.1, 4.1], "spread": [0.0, 0.0, 0.0]}, "other_reactions": [{"equation": "O–H* + Mo(NtBu)₂(NMe₂)₂ → O–Mo(NtBu)(NHtBu)(NMe₂)₂*", "doubts": ["Some of these results are doubtful; see the notes after them."], "r²SCAN+rVV10": {"top_eV": -1.3, "reaction_energy_eV": -1.75}, "notes_on_the_results": {"doubts": ["At 250 °C its product mostly falls back.", "Another proposed path, which might be lower, came to nothing in DFT."]}}]}}, "co_reactant_on_the_clean_surface": {"oxidised TiN": {"cell": "0.93 nm², 112 atoms before the gas, 3×3 k-points and 540 eV", "whole_molecule": {"held_by": "no bond or hydrogen bond, going by distances", "shortest_distances_Å": {"its H to the face's H": 2.23}, "bader_charge_of_the_bound_molecule_e": 0.0, "binding_energy_eV": {"r²SCAN+rVV10": -0.08, "rev-vdW-DF2": -0.08, "optB88-vdW": -0.1, "spread": "0.02 eV"}, "vibrations": "calculated", "desorption": {"log10_prefactor_per_second_at_250_C": 12.7, "log10_rate_constant_per_second": {"r²SCAN+rVV10": [12.8, 12.8, 12.8], "rev-vdW-DF2": [12.8, 12.8, 12.8], "optB88-vdW": [12.6, 12.6, 12.6], "spread": [0.2, 0.2, 0.2]}}}, "fastest_reaction_by_r²SCAN+rVV10_at_250_C": {"equation": "OH* + H₂ → H* + H₂O", "sort": "condensation of its H–H with the face's O–H group", "lengths_at_its_top_Å": {"H–H, parting": 1.14, "H–O, forming": 1.04, "Ti–H, forming": 1.76}, "barrier_eV": {"r²SCAN+rVV10": 2.64, "rev-vdW-DF2": 2.62, "optB88-vdW": 2.71, "spread": "0.09 eV (3%)"}, "top_eV": {"r²SCAN+rVV10": 2.56, "rev-vdW-DF2": 2.54, "optB88-vdW": 2.6, "spread": "0.06 eV (2%)"}, "reaction_energy_with_the_by_product_in_the_gas_eV": {"r²SCAN+rVV10": 1.66, "rev-vdW-DF2": 1.53, "optB88-vdW": 1.62, "spread": "0.13 eV (8%)"}, "desorption_barrier_of_the_by_product_eV": {"r²SCAN+rVV10": 0.65, "rev-vdW-DF2": 0.59, "optB88-vdW": 0.62, "spread": "0.06 eV (9%)"}, "vibrations": "calculated", "log10_prefactor_per_second_at_250_C": 10.5}, "log10_rate_of_the_fastest_reaction_per_site_per_second": {"r²SCAN+rVV10": [-27.7, -21.6, -17.6], "rev-vdW-DF2": [-27.4, -21.4, -17.4], "optB88-vdW": [-28.1, -22.0, -17.9], "spread": [0.7, 0.6, 0.5]}, "other_reactions": [{"equation": "H₂ → H* + H*", "r²SCAN+rVV10": {"top_eV": 2.7, "reaction_energy_eV": 1.2}}]}}, "co_reactant_on_what_the_precursor_leaves_at_250_C": {"oxidised TiN": {"the_fragment": "It's the product of O–H* + Mo(NtBu)₂(NMe₂)₂ → O–Mo(NtBu)₂(NMe₂)* + HNMe₂, with further changes of bonds. The fragment is taken as given. By r²SCAN+rVV10 at 250 °C and 10 Pa it forms at 10^4.1 s⁻¹ for each site. That first reaction has doubts of its own. An atom that is called the face's may be the fragment's.", "cell": "1.62 nm², 233 atoms before the gas, 3×3 k-points and 540 eV", "whole_molecule": {"held_by": "no bond or hydrogen bond, going by distances", "shortest_distances_Å": {"its H to the face's H": 2.58}, "bader_charge_of_the_bound_molecule_e": 0.0, "binding_energy_eV": {"r²SCAN+rVV10": -0.03, "rev-vdW-DF2": -0.03, "optB88-vdW": -0.05, "spread": "0.02 eV"}, "vibrations": "calculated", "desorption": {"log10_prefactor_per_second_at_250_C": 11.3, "log10_rate_constant_per_second": {"r²SCAN+rVV10": [12.0, 11.9, 11.8], "rev-vdW-DF2": [11.9, 11.8, 11.7], "optB88-vdW": [11.8, 11.7, 11.7], "spread": [0.2, 0.2, 0.1]}}}, "fastest_reaction_by_r²SCAN+rVV10_at_250_C": {"equation": "Mo(NtBu)₂(NMe₂·H)* + H₂ → MoH(NtBu)(NHtBu)(NMe₂·H)*, with further changes of bonds", "doubts": ["Some of these results are doubtful; see the notes after them."], "sort": "transfer of its hydrogen to the fragment's NtBu", "lengths_at_its_top_Å": {"H–H, parting": 1.15, "H–N, forming": 1.3, "Mo–H, forming": 1.77}, "bader_charge_of_the_gas's_atoms_at_its_end_e": 0.04, "vibrations": "calculated", "log10_prefactor_per_second_at_250_C": 8.7, "notes_on_the_results": {"doubts": ["By r²SCAN+rVV10 at 250 °C its product mostly falls back, so its rate rests on the assumed further step, and would be higher if that is quicker.", "Bonds other than its own changed too, and the energies include that."]}}}, "SiO₂": {"the_fragment": "It's the product of O–H* + Mo(NtBu)₂(NMe₂)₂ → O–Mo(NtBu)₂(NMe₂)* + HNMe₂. The fragment is taken as given. By r²SCAN+rVV10 at 250 °C and 10 Pa it forms at 10^4.1 s⁻¹ for each site. An atom that is called the face's may be the fragment's.", "cell": "1.45 nm², 138 atoms before the gas, 1×1 k-points and 540 eV", "whole_molecule": {"held_by": "no bond or hydrogen bond, going by distances", "shortest_distances_Å": {"its H to the face's Si": 3.31}, "bader_charge_of_the_bound_molecule_e": 0.0, "binding_energy_eV": {"r²SCAN+rVV10": -0.06, "rev-vdW-DF2": -0.07, "optB88-vdW": -0.1, "HSE06-D3(BJ)": -0.09, "ωB97M-V": -0.08, "spread": "0.04 eV"}, "vibrations": "calculated", "desorption": {"log10_prefactor_per_second_at_250_C": 12.5, "log10_rate_constant_per_second": {"r²SCAN+rVV10": [12.9, 12.8, 12.8], "rev-vdW-DF2": [12.8, 12.7, 12.7], "optB88-vdW": [12.4, 12.4, 12.4], "HSE06-D3(BJ)": [12.5, 12.5, 12.5], "ωB97M-V": [12.6, 12.6, 12.6], "spread": [0.5, 0.4, 0.4]}}}, "fastest_reaction_by_r²SCAN+rVV10_at_250_C": {"equation": "Mo(NtBu)₂(NMe₂)* + H₂ → MoH(NtBu)₂* + HNMe₂", "sort": "transfer of its hydrogen to the fragment's NMe₂", "lengths_at_its_top_Å": {"H–H, parting": 0.97, "H–N, forming": 1.46, "Mo–H, forming": 1.89}, "reaction_energy_with_the_by_product_in_the_gas_eV": {"r²SCAN+rVV10": 0.88, "rev-vdW-DF2": 0.88, "optB88-vdW": 0.93, "HSE06-D3(BJ)": 0.7, "ωB97M-V": 0.62, "spread": "0.31 eV (35%)"}, "desorption_barrier_of_the_by_product_eV": {"r²SCAN+rVV10": 1.06, "rev-vdW-DF2": 0.93, "optB88-vdW": 1.07, "HSE06-D3(BJ)": 0.96, "ωB97M-V": 1.06, "spread": "0.14 eV (13%)"}, "vibrations": "calculated", "log10_prefactor_per_second_at_250_C": 10.2}, "other_reactions": [{"equation": "Mo(NtBu)₂(NMe₂)* + H₂ → MoH(NtBu)(NHtBu)(NMe₂)*", "doubts": ["Some of these results are doubtful; see the notes after them."], "notes_on_the_results": {"doubts": ["At 250 °C its product mostly falls back.", "Its reaction energy is that of a lower form of the product, to which no way was calculated."]}}]}}, "comparison": {"about": "These are calculated steps on ideal slabs, and no forecast of whether or where a film grows, even where the methods agree. A rule that we built on such steps called 22 of 50 published cases of selective deposition rightly (44%), where always saying “no selectivity” gets 25. What follows comes from the same states as the rates above. The precursor's uptake is how often an empty site gains it for at least a second. Where the bound molecule stays that long, every collision is assumed to count, less any that a calculated saddle before that state turns back. Otherwise it's the collisions times the chance of its likeliest reaction that leaves its central atom there. It has a range where a product can fall back or carry that atom off, or where the whole molecule, if it ignored its neighbours, would fill most sites but leaves within a second, as the further step that uses that state up takes a second or no time. Where r²SCAN+rVV10 has a by-product leave within that second, its calculated exit is the further step, and gives no range.", "log10_of_the_precursor's_uptake_on_oxidised TiN_over_that_on_SiO₂": {"r²SCAN+rVV10": [0.0, 0.0, 0.0], "rev-vdW-DF2": [0.0, 0.0, 0.0], "optB88-vdW": [0.0, 0.0, 0.0], "spread": [0.0, 0.0, 0.0]}, "at_250_C": "By r²SCAN+rVV10, on oxidised TiN the precursor is taken up by reacting (O–H* + Mo(NtBu)₂(NMe₂)₂ → O–Mo(NtBu)₂(NMe₂)* + HNMe₂, with further changes of bonds), at about 10^4 s⁻¹. On oxidised TiN DFT didn't search for a barrier on the way to that path's start, so the rate may be too high. On SiO₂ the precursor is taken up by reacting (O–H* + Mo(NtBu)₂(NMe₂)₂ → O–Mo(NtBu)₂(NMe₂)* + HNMe₂), at about 10^4 s⁻¹. On SiO₂ DFT didn't search for a barrier on the way to that path's start, so the rate may be too high. Its calculated uptake is within tenfold on the two by all 3 methods. It's over 1 s⁻¹ on both by all 3 methods."}, "run_times": {"about": "Measured hours of all the calculations that this pair draws on, most of which other records share. A card is a GPU.", "programs": ["dft", "dft", "PET-MAD-S 1.6.0", "dft-python", "simple-dftd3 1.7"], "r²SCAN+rVV10": {"core_hours": 5378.42}, "rev-vdW-DF2": {"core_hours": 200.82}, "optB88-vdW": {"core_hours": 225.06}, "HSE06-D3(BJ)": {"core_hours": 2.9, "card_hours": 0.08}, "ωB97M-V": {"core_hours": 14.73, "card_hours": 0.17}, "searches, and other runs": {"core_hours": 1279.17, "card_hours": 0.13}}}